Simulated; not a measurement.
{"formula": "Cu2PtF6", "space_group": "C2/c", "property": "orbital make-up of the electronic states", "method": {"name": "r²SCAN+U+rVV10 (U = 3 eV on Cu), with Löwdin's projections of the states", "program": "our DFT code", "known_error": "In our tests on eleven compounds of Cr to Ni, VASP's U, which acts on other orbitals than our DFT code's, gave the d states 1 to 9 points more of the valence edge, in one made the lowest empty state another band's, and moved the d states' centre up by up to 0.4 eV and the anion's p down by up to 0.6 in the five where those were compared, while another choice of orbitals often changes a share by 10 to 60% of itself."}, "notes": ["Our DFT code projects the states on free atoms' orbitals, made orthogonal by Löwdin's method, and our own script averages over energy, so counts and shares are approximate.", "A shell's centre is the mean energy of the middle 80% of its filled states, over all its element's atoms, and its marks are the means around their 10% and 90% points. Its count includes its share of the bonds, so a formally empty shell has one too.", "What a shell has below the lowest energy that is counted, as in the 2s bands of N, O and F, is left out, so its count can be short.", "Energies are from the Fermi level, and states are counted down to −12 eV. A shell may have gaps between its marks, so its centre is a mean and needn't be a level. Weight in a distant band can pull a mark far out, and the centre too.", "The U lowers the filled states of the shell that it acts on and raises the empty ones, so these figures depend on its size.", "Densities of states are of both spins, and are converged to about 5%, except beside narrow peaks and in dips. Those at the Fermi level are averaged over about 0.1 eV, so beside a steep edge they take in its tail.", "The rest of the states lies in shells that aren't named, such as most elements' outer s, or in no orbital, as between the atoms. Most metals' empty p shells aren't projected on, so their neighbours' counts and shares take in part of that weight.", "These states are calculated without spin–orbit coupling, which would split Pt 5d.", "The remaining notes are on the crystal's structure and ground state.", "r²SCAN+U+rVV10 can choose the wrong magnetic order, or give one to a crystal that really has none."], "caution": "The crystal's structure or ground state is in some doubt; see the notes after the results.", "values": {"filled_shells": {"Cu 3d": {"electrons_per_atom": 9.2, "centre_eV": -4.6, "lower_mark_eV": -7.2, "upper_mark_eV": -3.1}, "Pt 5d": {"electrons_per_atom": 8.1, "centre_eV": -3.72, "lower_mark_eV": -8.0, "upper_mark_eV": -1.7}, "F 2p": {"electrons_per_atom": 5.6, "centre_eV": -5.85, "lower_mark_eV": -8.2, "upper_mark_eV": -3.1}}, "states_at_the_fermi_level_per_eV_per_atom": 0.27, "mean_states_per_eV_per_atom_in_ranges_from_the_fermi_level": {"−1.5 to 0 eV": 0.054, "−0.3 to 0 eV": 0.14, "0 to 0.3 eV": 0.29, "0 to 1.5 eV": 0.27}, "shares_at_the_fermi_level_percent": {"Cu 3d": 69, "Pt 5d": 14, "F 2p": 11, "the rest": 5}, "states_at_the_fermi_level_per_eV_per_atom_of_its_element": {"Cu 3d": 0.85, "Pt 5d": 0.34, "F 2p": 0.047}}, "structure": {"cell": {"a": 10.142, "b": 8.119, "c": 5.495, "beta": 102.52}, "sites": [["Cu", "8f", 0.1311, 0.1497, 0.1199], ["Pt", "4e", 0, 0.5192, 0.25], ["F", "8f", 0.138, 0.3467, 0.3218], ["F", "8f", 0.137, 0.3023, 0.8345], ["F", "8f", 0.1176, 0.0368, 0.4166]], "relaxed_in": "r²SCAN+U+rVV10 (U = 3 eV on Cu)", "starting_structure": "a calculated one from the Alexandria database"}, "ground_state": {"method": "r²SCAN+U+rVV10", "program": "our DFT code", "energy_above_hull_meV_per_atom": 114, "magnetic_order": "ferromagnetic", "kind_of_order_is_decided_in_this_method": false}, "notes_on_the_results": {"notes": ["Within 1.5 eV of the Fermi level the density of states, per eV and atom and averaged over about 0.1 eV, is highest (0.49) at +1.35 eV. Within 1.5 eV of the Fermi level it is lowest (0.030) at −1.00 eV.", "The remaining notes are on the crystal's structure and ground state.", "The crystal's relaxation moved far from the starting structure.", "The magnetic order is undecided, since the lowest states are too close to rank with confidence.", "The electrons with a U may settle in several states, and this is the lowest that a search found in this cell.", "The crystal comes out as a metal with its U, which suits insulators: a U favours moments, and an order of charges or orbitals that would open a gap can be missed."]}, "run_times": {"this_property": ["Our DFT code, r²SCAN+U+rVV10 single point with density of states, 2 runs (18 atoms, 1,452-point k-mesh for the density of states, spin-polarised): 2.8 min (252 k-points) and 5.2 min (810 k-points) on 16 vCPUs."]}}